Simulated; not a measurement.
{"formula": "PaS2Br2", "space_group": "C2/m", "property": "magnetic ground state among collinear orders", "method": {"name": "r²SCAN+rVV10", "program": "dft", "known_error": "On compounds of Ce, Yb and the actinides in our tests, it told rightly whether a magnet has a net moment or is an antiferromagnet in 29 of 41, and gave moments to 30 of 43 that have no magnetic order. Its competing phases and elements may have used any of our builds. Put on one zero, their energies agreed within 0.13 meV per atom in nine of ten, but about one magnetic run in fifty ended in another state."}, "notes": ["The moments are spins alone, and a site's is that within a sphere whose radius is about 0.4 of its atom's shortest bond.", "The values with spin–orbit coupling rest on a further run, with no atom moved and the spins started along c. All the others leave it out.", "Few compounds of Pa have been made, so a missing competing phase is likelier than usual.", "A partly filled 5f shell has several states in r²SCAN, and a calculation can end in one that is up to 0.1 eV per atom above the lowest, with another gap and another ranking of the magnetic orders.", "The moments on protactinium are the spins alone, without the orbital moment, which opposes the spin and is usually as large or larger. The real moments on protactinium, and their order, may be quite different, or they may vanish.", "r²SCAN puts the filled 5f levels of protactinium too high and the empty ones too low, so the real gap may be much wider than r²SCAN's, as it was by 1.5 to 2 eV in our tests of three dioxides.", "The ground state's two gaps alone don't show whether spin–orbit coupling has inverted the bands."], "caution": "Some of these results are doubtful; see the notes after them.", "structure": {"cell": {"a": 7.079, "b": 12.754, "c": 7.062, "beta": 111.53}, "sites": [["Pa", "4g", 0, 0.1406, 0], ["S", "4i", 0.1432, 0, 0.3204], ["S", "4i", 0.3191, 0, 0.1416], ["Br", "8j", 0.2648, 0.3009, 0.2519]], "relaxed_in": "r²SCAN+rVV10", "starting_structure": "a calculated one from the Alexandria database"}, "values": {"magnetic_order": "ferromagnetic", "kind_of_order_is_decided_in_this_method": false, "net_moment_μB_per_formula_unit": 1.0, "magnetisation_T": 0.079, "site_moments_μB": {"Pa": 0.88}, "with_spin_orbit": {"sizes_of_spin_moments_μB": {"Pa": 0.79}, "net_spin_moment_μB_per_formula_unit": 0.93}, "without_it_on_the_same_k_points": {"sizes_of_spin_moments_μB": {"Pa": 0.88}, "net_spin_moment_μB_per_formula_unit": 1.0}, "list_of_orders_from_another_structure_or_filling": [{"order": "spins opposed in none of the Pa–Pa pairs at 3.53 Å, half at 4.51 Å and all at 7.07 Å", "energy_meV_per_magnetic_atom": -8.3}, {"order": "spins opposed in none of the Pa–Pa pairs at 3.53 Å, half at 4.51 Å and none at 7.07 Å", "energy_meV_per_magnetic_atom": -7.4}, {"order": "spins opposed in none of the Pa–Pa pairs at 3.53 Å, none at 4.51 Å and all at 7.07 Å", "energy_meV_per_magnetic_atom": 0.0}, {"order": "parallel spins", "energy_meV_per_magnetic_atom": 0}, {"order": "spins opposed in all of the Pa–Pa pairs at 3.53 Å, half at 4.51 Å and none at 7.07 Å", "energy_meV_per_magnetic_atom": 14.0}]}, "ground_state": {"method": "r²SCAN+rVV10", "program": "dft", "energy_above_hull_meV_per_atom": 61}, "notes_on_the_results": {"notes": ["By their coarse meshes of k-points, the list's energies can be several meV off.", "The runs in the list of orders had another structure, spin state or filling of the orbitals than the ground state, so their energies don't measure the coupling of its spins.", "The crystal's relaxation moved far from the starting structure.", "The magnetic order is undecided, since the lowest states are too close to rank with confidence. One of them has opposed spins and no net moment, and the values are for another.", "This is the lowest state found from 18 collinear starts. The list's distances and energies, per Pa, are from rougher runs with fewer k-points, on the structure to which parallel spins first relaxed. With the two compared states relaxed and with the full k-points, the best other state lies 0.9 meV per Pa higher. The gap depends on the order: in r²SCAN+rVV10 and on the same k-points, another state, with opposed spins and no net moment, has a gap that is 0.18 eV wider. The list leaves out further states, from +12.3 up.", "Parallel spins gain 21 meV per Pa by a distortion that changes the crystal's symmetry, to which an opposed order led, and the comparison allows for that. Much of that gain may come from another filling of the f orbitals, and not from the atoms' moves.", "A distortion to a lower symmetry strains the crystal by up to 0.4% and shifts atoms by up to 0.03 Å, which is averaged out in the structure that is given. Before that averaging, Pa has 4 S (1 at 2.74, 1 at 2.75 and 2 at 2.79 Å)."]}}